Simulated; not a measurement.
{"formula": "Ni3Fe2Sb(PO4)6", "space_group": "R3", "property": "orbital make-up of the electronic states", "method": {"name": "r²SCAN+U (U = 2.4 eV on Ni and 2.5 eV on Fe), with Löwdin's projections of the states", "program": "our DFT code", "known_error": "In our tests on eleven compounds of Cr to Ni, VASP's U, which acts on other orbitals than our DFT code's, gave the d states 1 to 9 points more of the valence edge, in one made the lowest empty state another band's, and moved the d states' centre up by up to 0.4 eV and the anion's p down by up to 0.6 in the five where those were compared, while another choice of orbitals often changes a share by 10 to 60% of itself."}, "notes": ["Our DFT code projects the states on free atoms' orbitals, made orthogonal by Löwdin's method, and our own script averages over energy, so counts and shares are approximate.", "A shell's centre is the mean energy of the middle 80% of its filled states, over all its element's atoms, and its marks are the means around their 10% and 90% points. Its count includes its share of the bonds, so a formally empty shell has one too.", "What a shell has below the lowest energy that is counted, as in the 2s bands of N, O and F, is left out, so its count can be short.", "Energies are from the Fermi level, and states are counted down to −12 eV, or −17 for Sb 5s. A shell may have gaps between its marks, so its centre is a mean and needn't be a level. Weight in a distant band can pull a mark far out, and the centre too.", "The U lowers the filled states of the shell that it acts on and raises the empty ones, so these figures depend on its size.", "Densities of states are of both spins, and are converged to about 5%, except beside narrow peaks and in dips. Those at the Fermi level are averaged over about 0.1 eV, so beside a steep edge they take in its tail.", "The rest of the states lies in shells that aren't named, such as most elements' outer s, or in no orbital, as between the atoms. Most metals' empty p shells aren't projected on, so their neighbours' counts and shares take in part of that weight.", "These states are calculated without spin–orbit coupling, which would split Sb 5p.", "The remaining notes are on the crystal's structure and ground state.", "r²SCAN+U can choose the wrong magnetic order, or give one to a crystal that really has none."], "caution": "The crystal's structure or ground state is in some doubt; see the notes after the results.", "structure": {"cell": {"a": 8.589, "c": 20.149}, "sites": [["Ni", "3a", 0, 0, 0], ["Ni", "3a", 0, 0, 0.2119], ["Ni", "3a", 0, 0, 0.4966], ["Fe", "3a", 0, 0, 0.3548], ["Fe", "3a", 0, 0, 0.864], ["Sb", "3a", 0, 0, 0.7118], ["P", "9b", 0.0049, 0.7069, 0.1043], ["P", "9b", 0.0385, 0.367, 0.2695], ["O", "9b", -0.0024, 0.8265, 0.4267], ["O", "9b", 0.01, 0.1793, 0.2858], ["O", "9b", 0.0022, 0.7965, 0.1671], ["O", "9b", 0.0126, 0.2042, 0.6676], ["O", "9b", 0.0087, 0.8356, 0.7804], ["O", "9b", 0.1315, 0.6714, 0.7078], ["O", "9b", 0.1488, 0.4583, 0.2102], ["O", "9b", 0.1655, 0.4829, 0.5931]], "relaxed_in": "r²SCAN+U (U = 2.4 eV on Ni and 2.5 eV on Fe)", "starting_structure": "a calculated one from the Alexandria database"}, "values": {"filled_shells": {"Ni 3d": {"electrons_per_atom": 8.1, "centre_eV": -2.49, "lower_mark_eV": -5.4, "upper_mark_eV": -0.7}, "Fe 3d": {"electrons_per_atom": 5.6, "centre_eV": -7.05, "lower_mark_eV": -8.8, "upper_mark_eV": -3.2}, "Sb 5s": {"electrons_per_atom": 0.7, "centre_eV": -10.84, "lower_mark_eV": -11.8, "upper_mark_eV": -5.1}, "Sb 5p": {"electrons_per_atom": 1.1, "centre_eV": -7.57, "lower_mark_eV": -9.9, "upper_mark_eV": -3.8}, "P 3p": {"electrons_per_atom": 1.1, "centre_eV": -5.62, "lower_mark_eV": -8.3, "upper_mark_eV": -2.4}, "O 2p": {"electrons_per_atom": 5.1, "centre_eV": -3.53, "lower_mark_eV": -7.6, "upper_mark_eV": -0.8}}, "states_at_the_fermi_level_per_eV_per_atom": 0.18, "mean_states_per_eV_per_atom_in_ranges_from_the_fermi_level": {"−1.5 to 0 eV": 0.66, "−0.3 to 0 eV": 0.13, "0 to 0.3 eV": 0.089, "0 to 1.5 eV": 0.073}, "shares_at_the_fermi_level_percent": {"O 2p": 78, "Ni 3d": 18, "Fe 3d": 1, "P 3p": 1, "the rest": 2}, "states_at_the_fermi_level_per_eV_per_atom_of_its_element": {"Ni 3d": 0.4, "Fe 3d": 0.024, "Sb 5s": 0.001, "Sb 5p": 0.001, "P 3p": 0.006, "O 2p": 0.21}}, "ground_state": {"method": "r²SCAN+U", "program": "our DFT code", "energy_above_hull_meV_per_atom": 108, "magnetic_order": "ferrimagnetic", "kind_of_order_is_decided_in_this_method": false}, "notes_on_the_results": {"notes": ["Within 1.5 eV of the Fermi level the density of states, per eV and atom and averaged over about 0.1 eV, is highest (1.03) at −0.90 eV. It stays above half of that from −1.73 to −0.33 eV, which reaches beyond those 1.5 eV. Unaveraged, it is under 0.002, as in a gap or a very light band, from about +0.11 to +1.16 eV.", "The remaining notes are on the crystal's structure and ground state.", "The magnetic order is undecided, since the lowest states are too close to rank with confidence.", "The electrons with a U may settle in several states, and this is the lowest that a search found in this cell.", "The ground state's Fermi level lies about 0.1 eV below a gap of about 1.1 eV, with 1 hole between them for every 36 atoms.", "The crystal comes out as a metal with its U, which suits insulators: a U favours moments, and an order of charges or orbitals that would open a gap can be missed."]}, "run_times": {"this_property": ["Our DFT code, r²SCAN+U single point with density of states (36 atoms, 5×5×5 k-mesh, 10×10×10 k-mesh for the density of states, spin-polarised): 17 min on 16 vCPUs (Intel Xeon)."]}}